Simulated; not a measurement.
{"formula": "Y2CuGa5", "space_group": "I4mm", "property": "electric field gradients and quadrupole couplings", "method": {"name": "r²SCAN", "program": "dft", "known_error": "In our tests on 74 crystals, 83 quadrupole couplings of various elements lay typically 10% from the measured ones, and within 25% four times in five, though small ones can be far off."}, "notes": ["The gradients are for atoms at rest. Vzz is the tensor's principal value of largest size. A coupling is the size of eQVzz/h, for the isotope's tabulated quadrupole moment Q (Stone, IAEA, INDC(NDS)-0833, 2021). A site's number counts its element's sites in the structure's order."], "caution": "Some of these results are doubtful; see the notes after them.", "values": {"sites": {"Y": {"Vzz_1e21_V_per_m2": -2.35, "asymmetry": 0.36}, "Cu": {"Vzz_1e21_V_per_m2": 3.52, "asymmetry": 0.0, "Vzz_axis": "along c", "isotope": "63Cu", "quadrupole_coupling_size_MHz": 18.7, "highest_NQR_line_MHz": 9.37}, "Ga1": {"Vzz_1e21_V_per_m2": 7.66, "asymmetry": 0.0, "isotope": "69Ga", "quadrupole_coupling_size_MHz": 31.7, "highest_NQR_line_MHz": 15.8}, "Ga2": {"Vzz_1e21_V_per_m2": 5.69, "asymmetry": 0.08, "isotope": "69Ga", "quadrupole_coupling_size_MHz": 23.5, "highest_NQR_line_MHz": 11.8}}}, "structure": {"cell": {"a": 5.924, "c": 8.696}, "sites": [["Y", "4b", 0, 0.5, 0], ["Cu", "2a", 0, 0, 0.1376], ["Ga", "2a", 0, 0, 0.4648], ["Ga", "8c", 0.2248, 0.2248, 0.7468]], "relaxed_in": "r²SCAN", "starting_structure": "a calculated one from the Alexandria database"}, "ground_state": {"method": "r²SCAN", "program": "dft", "energy_above_hull_meV_per_atom": 144, "magnetic_order": "none"}, "notes_on_the_results": {"notes": ["By Löwdin's projections, Cu's d orbitals hold 9.71 electrons, and dxy + dx²−y² − (dxz + dyz)/2 − dz² is −0.09, with z along the axis of Vzz. These counts move charge from anions to cations, so they compare only between sites with like neighbours, and to about 0.03 electron. A positive imbalance makes Vzz more positive, but uneven p orbitals, which aren't counted, often outweigh it.", "At Y, Ga1 and Ga2, a coarser mesh of k-points may change the gradient by up to a quarter, or by 0.04 × 10²¹ V/m² where it is small."]}, "run_times": {"this_property": ["r²SCAN single point with electric field gradients (8 atoms, 14×14×14 k-mesh): 13 s on 16 vCPUs (AMD EPYC).", "r²SCAN single point with electric field gradients (8 atoms, 11×11×11 k-mesh): 72 s on 4 vCPUs (Intel Xeon).", "r²SCAN single point (8 atoms, 600 k-points): 16 s on 4 vCPUs (AMD EPYC).", "Together these used 9.3 vCPU-minutes."]}}